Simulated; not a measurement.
{"formula": "BaSr2Au6", "space_group": "P6/mmm", "property": "orbital make-up of the electronic states", "method": {"name": "r²SCAN, with Löwdin's projections of the states", "program": "our DFT code", "known_error": "In our tests on 61 crystals, our DFT code and VASP agreed within 0.05 eV on a centre and 1 point on a share nine times in ten, but another choice of orbitals often changes a share by 10 to 60% of itself, and typically moves a centre by 0.1 eV, or by 0.3 for an early metal's d and 0.7 for a metal's p."}, "notes": ["Our DFT code projects the states on free atoms' orbitals, made orthogonal by Löwdin's method, and our own script averages over energy, so counts and shares are approximate.", "A shell's centre is the mean energy of the middle 80% of its filled states, over all its element's atoms, and its marks are the means around their 10% and 90% points. Its count includes its share of the bonds, so a formally empty shell has one too.", "Energies are from the Fermi level, and states are counted down to −12 eV, or −17 for Ba 5p. A shell may have gaps between its marks, so its centre is a mean and needn't be a level. Weight in a distant band can pull a mark far out, and the centre too.", "Densities of states are of both spins, and are converged to about 5%, except beside narrow peaks and in dips. Those at the Fermi level are averaged over about 0.1 eV, so beside a steep edge they take in its tail.", "The empty d shells of Ba and Sr are projected on for the shares, and not for the counts.", "The d shells of Ba and Sr are wide enough to take in part of the neighbours' states, so their weight at the Fermi level can be too high.", "These states are calculated without spin–orbit coupling, which would split Au 5d and Ba 5p."], "caution": "Some of these results are doubtful; see the notes after them.", "structure": {"cell": {"a": 8.265, "c": 4.037}, "sites": [["Ba", "1a", 0, 0, 0], ["Sr", "2c", "1/3", "2/3", 0], ["Au", "6k", 0.3353, 0, 0.5]], "relaxed_in": "r²SCAN", "starting_structure": "a calculated one from the Alexandria database"}, "values": {"filled_shells": {"Ba 5p": {"electrons_per_atom": 6.0, "centre_eV": -13.8, "lower_mark_eV": -14.1, "upper_mark_eV": -13.3}, "Au 5d": {"electrons_per_atom": 9.8, "centre_eV": -4.44, "lower_mark_eV": -5.7, "upper_mark_eV": -3.2}}, "states_at_the_fermi_level_per_eV_per_atom": 0.3, "mean_states_per_eV_per_atom_in_ranges_from_the_fermi_level": {"−1.5 to 0 eV": 0.24, "−0.3 to 0 eV": 0.27, "0 to 0.3 eV": 0.33, "0 to 1.5 eV": 0.55}, "shares_at_the_fermi_level_percent": {"Sr 4d": 23, "Ba 5d": 12, "Au 5d": 10, "the rest": 55}, "states_at_the_fermi_level_per_eV_per_atom_of_its_element": {"Ba 5d": 0.33, "Sr 4d": 0.31, "Au 5d": 0.043}}, "ground_state": {"method": "r²SCAN", "program": "our DFT code", "energy_above_hull_meV_per_atom": 10, "magnetic_order": "none"}, "notes_on_the_results": {"notes": ["Within 1.5 eV of the Fermi level the density of states, per eV and atom and averaged over about 0.1 eV, is highest (0.79) at +1.45 eV. Within 1.5 eV of the Fermi level it is lowest (0.21) at −0.85 eV.", "The rest of the states lies in shells that aren't named, such as most elements' outer s, or in no orbital, as between the atoms. At the Fermi level it is so large that the named shells are a poor description. Most metals' empty p shells aren't projected on, so their neighbours' counts and shares take in part of that weight."]}, "run_times": {"this_property": ["Our DFT code, r²SCAN single point with density of states, 2 runs (9 atoms, 225 k-points, 1,296-point k-mesh for the density of states): 15 to 17 s each on 16 vCPUs (AMD EPYC).", "Of these, the runs added for the analysis of the shells (methods run: r²SCAN) used 4.5 vCPU-minutes.", "Of these, the runs added for the analysis of the Fermi level (methods run: r²SCAN) used 4.0 vCPU-minutes.", "A calculation may also rest on runs that weren't added for it."]}}